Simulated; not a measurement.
{"formula": "FeRu2Al3", "space_group": "P4/mmm", "property": "magnetic ground state among collinear orders", "method": {"name": "r²SCAN", "program": "dft", "known_error": "On metals of V to Ni other than oxides and halides in our tests, it told rightly whether a magnet has a net moment or is an antiferromagnet in 82 of 96, made strong magnets' net moments 14% too large on average, and gave moments to 13 of 22 that have no magnetic order. Its competing phases and elements may have used any of our builds. Put on one zero, their energies agreed within 0.13 meV per atom in nine of ten, but about one magnetic run in fifty ended in another state."}, "notes": ["The moments are spins alone, and a site's is that within a sphere whose radius is about 0.4 of its atom's shortest bond.", "r²SCAN puts the magnetic metals Cr, Fe and Co too low in energy beside many of their compounds, so one that has been made can seem unstable, most of all where that element is among its competing phases.", "Plain r²SCAN's moments in the antiferromagnetic metals that we tested were about right where the measured ones are large, but 1 to 2 μB too high where those are about 2 μB or less. Plain r²SCAN also gives moments, small or large, to many metals that have no magnetic order."], "caution": "Some of these results are doubtful; see the notes after them.", "values": {"magnetic_order": "antiferromagnetic", "kind_of_order_is_decided_in_this_method": true, "net_moment_μB_per_formula_unit": 0.0, "site_moments_μB": {"Fe": [2.56, -2.56], "Ru": [0.12, -0.12]}, "list_of_orders": [{"order": "the ground state's order (spins opposed in half of the Fe–Fe pairs at 3.06 Å, all at 4.32 Å and all at 8.46 Å)", "energy_meV_per_magnetic_atom": -55}, {"order": "spins opposed in half of the Fe–Fe pairs at 3.06 Å, all at 4.32 Å and none at 8.46 Å", "energy_meV_per_magnetic_atom": -53}, {"order": "spins opposed in half of the Fe–Fe pairs at 3.06 Å, all at 4.32 Å and half at 8.46 Å", "energy_meV_per_magnetic_atom": -52}, {"order": "spins opposed in none of the Fe–Fe pairs at 3.06 Å, none at 4.32 Å and all at 8.46 Å", "energy_meV_per_magnetic_atom": -16.0}, {"order": "parallel spins", "energy_meV_per_magnetic_atom": 0}, {"order": "spins opposed in all of the Fe–Fe pairs at 3.06 Å, none at 4.32 Å and none at 8.46 Å", "energy_meV_per_magnetic_atom": 18.3}]}, "structure": {"cell": {"a": 3.06, "c": 8.461}, "sites": [["Fe", "1a", 0, 0, 0], ["Ru", "2g", 0, 0, 0.3213], ["Al", "1d", 0.5, 0.5, 0.5], ["Al", "2h", 0.5, 0.5, 0.1682]], "relaxed_in": "r²SCAN", "starting_structure": "a calculated one from the Alexandria database"}, "ground_state": {"method": "r²SCAN", "program": "dft", "energy_above_hull_meV_per_atom": 62}, "notes_on_the_results": {"notes": ["By their coarse meshes of k-points, the list's energies can be several meV off.", "Spins are opposed in half of the Fe–Fe pairs at 3.06 Å and in all at 4.33 Å. The spins form alternating (101) layers, 2.9 Å apart.", "This is the lowest state found from nine collinear starts. The list's distances and energies, per Fe, are from rougher runs with fewer k-points, on the structure relaxed from parallel spins. With the two compared states relaxed and with the full k-points, this state lies 57 meV per Fe below parallel spins. The list leaves out further states, from −15.1 up.", "In its magnetic order, a distortion strains the crystal by up to 0.5%, which is averaged out in the structure that is given."]}}